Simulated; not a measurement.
{"formula": "BI3", "space_group": "P6_3/m", "property": "refractive index and optical absorption", "method": {"name": "r²SCAN+rVV10 by independent particles, moved to HSE06's gap, without excitons, local fields, phonons or spin–orbit coupling", "program": "dft", "known_error": "In our tests on three crystals of molecules or rare-gas atoms the refractive index was 6 to 9% too high, partly because their relaxed cells are denser than the measured ones."}, "notes": ["Local fields, which are strong in a molecule or a molecular ion, would lower the index most along its bonds, and can halve the birefringence. If p, d or f levels of I form a band edge, spin–orbit coupling mixes them, which can brighten a weak or forbidden transition, though not one that parity forbids, and can shrink the spread between polarisations.", "The onsets rest on HSE06's gap, which is too narrow in such crystals, and leave out excitons, which lower a real edge and so take back much of that error, or reverse it. In our two tests, that gap lay 0.3 and 0.4 eV above the measured edge of absorption.", "Coordinates of k are in the reciprocal axes of the conventional cell.", "The remaining notes are on the crystal's structure and ground state.", "In a crystal of molecules, the gap in r²SCAN+rVV10 was typically 35 to 45% narrower than by G₀W₀ in our tests.", "With spin–orbit coupling a gap in r²SCAN+rVV10 is usually too narrow, so it needn't be nearer the real one than the gap without."], "caution": "Some of these results are doubtful; see the notes after them.", "values": {"refractive_index_at_long_wavelengths": 2.03, "electronic_permittivity": 4.12, "refractive_index_at_589_nm": 2.11, "refractive_index_at_589_nm_by_polarisation": {"across c": 2.24, "along c": 1.83}, "birefringence_at_long_wavelengths": 0.344, "birefringence_at_589_nm": 0.406, "abbe_number": 16, "onset_of_direct_absorption_at_1_per_μm_eV": 3.74, "onset_above_band_gap_eV": 0.19, "onset_of_direct_absorption_at_10_per_μm_eV": 3.86, "direct_absorption_at_589_nm_per_μm": 0, "efficiency_of_an_ideal_solar_cell_0.5_μm_thick_by_direct_absorption_percent": 0.4}, "measured": ["Measured: refractive index 2.32."], "structure": {"cell": {"a": 6.982, "c": 7.19}, "sites": [["B", "2c", "1/3", "2/3", 0.25], ["I", "6h", 0.0388, 0.3545, 0.25]], "relaxed_in": "r²SCAN+rVV10", "starting_structure": "a measured one from the Crystallography Open Database"}, "ground_state": {"method": "r²SCAN+rVV10", "program": "dft", "energy_above_hull_meV_per_atom": 0, "magnetic_order": "none"}, "notes_on_the_results": {"notes": ["Every transition is moved up by 0.64 eV, which makes the least direct gap 3.73 eV, as in HSE06. The band gap in HSE06 is 3.55 eV, and without phonons nothing is absorbed between the two.", "The transition across r²SCAN+rVV10's least direct gap, at a point near k = (0, 0, 0.34), is weak: its Kane energy 2|p|²/m is 0.64 eV, as a mean over polarisations (0.96 across c and 0.00 along c). That is summed over the 2 transitions within about 0.03 eV of the lowest. The first transition at that point whose mean Kane energy is 1 eV or more lies 0.77 eV higher.", "Some polarisation reaches 1 per μm at 3.73 eV, and at 3.85 eV all of them do, a spread of 0.11 eV. By axis, it is first reached at 3.73 eV across c and 3.85 eV along c.", "Up to 11 eV, the mean ε₂, smoothed by 0.1 eV, has 5 peaks, of which the lowest in energy and the most prominent are 6.1 at 4.3 eV, 5.0 at 7.4 eV, 7.8 at 8.5 eV and 6.8 at 9.9 eV.", "Spin–orbit coupling, which is left out, narrows the least direct gap by 0.29 eV, and may move the onsets by as much."]}, "run_times": {"this_property": ["HSE06 single point with band energies (8 atoms, 4×4×4 k-mesh, bands at 4 k-points): 18 s on 16 vCPUs (AMD EPYC).", "r²SCAN+rVV10 single point with independent-particle optics (8 atoms, 4×4×4 k-mesh, 106 bands, k·p interpolation between the k-points): 35 s on 4 vCPUs (AMD EPYC).", "r²SCAN+rVV10 single point with independent-particle optics (8 atoms, 4×4×4 k-mesh, 1 k-point for the optics, 21 empty bands): 17 s on 4 vCPUs (AMD EPYC).", "Together these used 8.3 vCPU-minutes."]}}